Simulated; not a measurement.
{"formula": "C6H10O", "space_group": "P2_12_12_1", "property": "Bader charges", "method": {"name": "r²SCAN+rVV10, with Bader's analysis of the density", "program": "our DFT code", "known_error": "In our tests on over 100 crystals, our DFT code's and VASP's mean charges of an element differed by 0.01 e in the median, and by about 0.3 e at most, in perchlorates, where our DFT code's match a calculation with all the electrons."}, "notes": ["Sites are numbered by element in the order of the structure's list, and are given only where an element's atoms differ by 0.05 e or more.", "A Bader charge is not an oxidation state: in a salt it's usually smaller, and in an alloy it also counts how the atoms share the space.", "Our own script averages the atoms' charges, and gives any maximum of the density on a bond between two like atoms of a non-metal or metalloid to those atoms.", "The remaining notes are on the crystal's structure and ground state.", "In a crystal of molecules, the gap in r²SCAN+rVV10 was typically 35 to 45% narrower than by G₀W₀ in our tests."], "structure": {"cell": {"a": 5.166, "b": 6.993, "c": 14.673}, "sites": [["C", "4a", -0.032, 0.1717, 0.4091], ["C", "4a", 0.0591, 0.3141, 0.1106], ["C", "4a", 0.1006, 0.4845, 0.0465], ["C", "4a", 0.2381, 0.9981, 0.7973], ["C", "4a", 0.2126, 0.8164, 0.349], ["C", "4a", 0.2212, 0.177, 0.3586], ["H", "4a", 0.0952, 0.1797, 0.0747], ["H", "4a", 0.0415, -0.0048, 0.7696], ["H", "4a", 0.0295, 0.9717, 0.5123], ["H", "4a", 0.1266, 0.8196, 0.9107], ["H", "4a", 0.1449, 0.1994, 0.9039], ["H", "4a", 0.2015, 0.3204, 0.1659], ["H", "4a", 0.1328, 0.0084, 0.2383], ["H", "4a", 0.2983, 0.4927, 0.0203], ["H", "4a", 0.239, 0.6941, 0.3034], ["H", "4a", 0.266, 0.6884, 0.8211], ["O", "4a", 0.1714, 0.8121, 0.0849]], "relaxed_in": "r²SCAN+rVV10", "starting_structure": "a measured one from the Crystallography Open Database"}, "values": {"mean_charges_e": {"C": 0.17, "H": 0.02, "O": -1.22}, "charges_of_unlike_sites_e": {"C1": 1.01, "C2": 0.02, "C3": -0.04, "C4": 0.02, "C5": 0.03, "C6": -0.03, "H1": 0.03, "H2": 0.0, "H3": 0.06, "H4": 0.07, "H5": -0.01, "H6": -0.01, "H7": 0.02, "H8": 0.03, "H9": 0.0, "H10": 0.02}, "mean_basin_volumes_Å3": {"C": 8.2, "H": 6.5, "O": 17.9}}, "ground_state": {"method": "r²SCAN+rVV10", "program": "our DFT code", "energy_above_hull_meV_per_atom": 100, "magnetic_order": "none"}, "notes_on_the_results": {"notes": ["The remaining notes are on the crystal's structure and ground state.", "Its volume ends 8% smaller than in the measured structure from which it began. The calculation leaves out thermal and zero-point expansion."]}, "run_times": {"this_property": ["Our DFT code, r²SCAN+rVV10 single point with Bader charges (68 atoms, 72 k-points): 36 s on 16 vCPUs (AMD EPYC)."]}}